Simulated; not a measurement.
{"layers_of": "CHC", "formula": "C2H", "series": "Only the coverage changes.", "face": "CsCl-type RuSi(110)", "about": "Part of a network of reactions for the thermal atomic layer deposition of RuSi on itself. The slab was cut from the crystal at rev-vdW-DF2's lattice (a = 2.931 Å), and is 6.3 Å thick, with its lowest 50% of atoms held and Ru and Si outermost. In rev-vdW-DF2 it had the lowest surface energy of 8 endings of 5 low-index faces that aren't polar, each in its smallest cell, at chemical potentials midway between those of the film's equilibria with its two neighbouring solids. In rev-vdW-DF2's tests of this slab with Cl, CO and an adatom, a finer k-mesh than the energies' moved an energy of adsorption by up to 0.03 eV (1.5%), a wider cell (where the site was the same) by 0.02 eV (1.1%), and more held layers by 0.04 eV (2.2%), where the percentages are of those energies' mean size. The film is taken to be this form of the crystal, though it may grow in another, or be amorphous.", "method": "Plane-wave PAW DFT in our DFT code. rev-vdW-DF2 made the structures and vibrations, from starts that learned potentials proposed, and r²SCAN+rVV10, optB88-vdW and RPBE are single points on those structures. optB88-vdW is close kin to rev-vdW-DF2, so their agreement shows little. RPBE has no dispersion, so it binds large fragments too weakly, to the slab and to each other. A star marks what is adsorbed. Energies are electronic, with no zero-point energy unless they say so. PET-MAD ran with D3 dispersion. The slab is Ru32Si32, with its lowest 32 atoms held, in a cell of 0.97 nm² by 25 Å, with a dipole correction. Its k-mesh is 2×2 shifted for structures and 3×3 for energies, which are extrapolated from a Gaussian smearing of 0.2 eV. Each energy had a search for lower electronic states. rev-vdW-DF2's also tested for a magnet, and the other methods have spin only where it found one. Each layer is the lowest that was found with every copy whole and touching the slab, and with no atom of the slab over about 1.8 Å from its site. It has to repeat with the cell, so an order that doesn't fit is missed. Copies may not come within bonding distance, of about 1.25 single bonds, except by metal, Si or B atoms, or as bare P. Nothing here tests a layer against breaking up, or against a compound of the film.", "known_errors": ["Against 9 binding energies of H, O and small molecules on Ru, Rh and Ir, derived from measurements, the mean absolute error was 0.33 eV (29% of the mean size) in rev-vdW-DF2, 0.49 (43%) in r²SCAN+rVV10, 0.33 (29%) in optB88-vdW and 0.29 (25%) in RPBE. In rev-vdW-DF2, all of them were too strong. RPBE's error is mostly that of NH₃ and two alkanes, which it binds too weakly or not at all. In rev-vdW-DF2, 7 differences between them of over 0.2 eV (0.61 on average) were 25% off, and 100% had the right sign. So rev-vdW-DF2 missed our pass mark (0.2 eV and 25%, with differences under 50% off and 85% right in sign). Trends between faces are barely tested. No measured case had a halogen, a precursor or a large ligand, or was on Mo or a compound.", "Against the 7 densest layers seen in vacuum on Ru and Rh, the mean absolute error was 0.10 of a layer (17% of the mean size) in rev-vdW-DF2, 0.14 (23%) in r²SCAN+rVV10, 0.10 (17%) in optB88-vdW and 0.08 (14%) in RPBE. Ours end where one more molecule binds by under 30 kT, partly at assumed temperatures, and Cl's and Br's were 56% and 31% too dense in rev-vdW-DF2, though slow sticking may limit the measured ones. Against 2 measured falls of binding with coverage on Ru, the mean absolute error was 0.18 eV (41% of the mean size) in rev-vdW-DF2, 0.15 (34%) in r²SCAN+rVV10, 0.18 (40%) in optB88-vdW and 0.07 (16%) in RPBE. So rev-vdW-DF2 met our pass mark (20% in the layers, and 0.2 eV and 50% in the falls). No measured case was of a large ligand, or on Mo or a compound.", "For 42 random fragments and faces, a search twice as long from another seed differed by 0.010 eV a copy on average over 216 counts (4% of their mean change with coverage), and 0.24 at worst, where no atom of the slab had moved by over 0.8 Å. Where one had, it was 0.037 eV a copy on average over 69 counts (11% of their mean change with coverage), and 0.23 at worst.", "In 54 random cases with no spin in the narrower cells, VASP's r²SCAN+rVV10 gave the changes in a copy's mean energy with coverage within 0.011 eV of this program's on average (2.4% of their mean size), and 0.05 eV at worst."], "search": "At each count the learned potential PET-MAD began 80 to 112 relaxations, of ordered and random arrangements and of changes to the lowest. Another learned potential also ranked the lowest, with short anneals. DFT relaxed up to 4 of each count, and a lower one may exist.", "reaction": "2 CH4(g) → CHC* + 3.5 H2(g)", "how_to_read": "A further copy's energy is the mean for those added since the row before. Structures have z from the clean slab's highest atom. Distances between copies leave out H. Only the last listed copy vibrates, with everything else still, and it needn't be a typical one.", "clean_face_in_rev-vdW-DF2": {"sides_Å": [[10.15, 0.0], [-3.38, 9.57]], "repeats_of_its_smallest_cell": 8, "work_function_eV": 5.14, "highest_atoms_Å": "Si 6.77 5.98 -2.09; Si 1.69 5.98 -2.09; Si 5.08 3.59 -2.09; Si 8.46 1.20 -2.09; Si 0.00 3.59 -2.09; Si 3.38 1.20 -2.09; Si 3.38 8.38 -2.09; Si -1.69 8.37 -2.09; Ru 4.23 5.98 -2.18; Ru -0.85 5.98 -2.18; Ru 2.54 3.59 -2.18; Ru 5.92 1.20 -2.18; Ru 7.61 3.59 -2.18; Ru 0.85 1.20 -2.18; Ru 0.85 8.37 -2.18; Ru 5.92 8.37 -2.18; Si 5.08 7.18 0.00; Si 0.00 7.18 0.00; Si 3.39 4.79 0.00; Si 6.77 2.39 0.00; Si -1.69 4.79 0.00; Si 1.69 2.39 0.00; Si 5.08 0.00 0.00; Si 0.00 0.00 0.00; Ru 5.92 4.79 -0.15; Ru 0.85 4.79 -0.15; Ru 4.23 2.39 -0.15; Ru 7.62 0.00 -0.15; Ru -0.85 2.39 -0.15; Ru 2.54 0.00 -0.15; Ru 2.54 7.18 -0.15; Ru -2.54 7.18 -0.15"}, "layers": [{"copies": 1, "per_nm²": 1.0, "each_further_copy_eV": {"rev-vdW-DF2": 3.24, "r²SCAN+rVV10": 3.53, "optB88-vdW": 3.3, "RPBE": 3.97, "range": "0.73 eV, 21% of their mean size (0.29 eV without RPBE)", "signs": "agree"}, "in_rev-vdW-DF2": {"copies_by_their_bonds": {"C to 2 Ru; C to 2 Ru and 1 Si": 1}, "bonds_to_the_slab_Å": {"C–Ru": "2.20 to 2.25", "C–Si": "1.80"}, "mean_bader_charge_e": -1.14, "work_function_eV": 4.87, "largest_move_of_a_slab_atom_Å": 0.3, "the_last_copy's_wavenumbers_cm-1": "179 288 330 420 498 669 842 1548 3153", "structure_Å": "C 5.89 3.02 1.19; C 4.88 3.73 1.67; H 4.46 4.02 2.63"}}, {"copies": 2, "per_nm²": 2.1, "each_further_copy_eV": {"rev-vdW-DF2": 3.13, "r²SCAN+rVV10": 3.4, "optB88-vdW": 3.18, "RPBE": 3.87, "range": "0.74 eV, 22% of their mean size (0.27 eV without RPBE)", "signs": "agree"}, "mean_of_all_copies_eV": {"rev-vdW-DF2": 3.18, "r²SCAN+rVV10": 3.47, "optB88-vdW": 3.24, "RPBE": 3.92}, "in_rev-vdW-DF2": {"copies_by_their_bonds": {"C to 2 Ru; C to 2 Ru and 1 Si": 2}, "bonds_to_the_slab_Å": {"C–Ru": "2.19 to 2.32", "C–Si": "1.81"}, "to_the_nearest_other_copy_Å": "3.44", "mean_bader_charge_e": -1.12, "work_function_eV": 4.63, "largest_move_of_a_slab_atom_Å": 0.33, "the_last_copy's_wavenumbers_cm-1": "183 306 330 414 499 662 837 1551 3160", "structure_Å": "C 5.98 3.06 1.18; C 4.89 3.61 1.69; H 4.50 3.91 2.66; C -0.90 4.11 1.18; C 0.19 3.57 1.69; H 0.58 3.27 2.66"}}, {"copies": 4, "per_nm²": 4.1, "each_further_copy_eV": {"rev-vdW-DF2": 3.16, "r²SCAN+rVV10": 3.4, "optB88-vdW": 3.23, "RPBE": 3.86, "range": "0.70 eV, 21% of their mean size (0.24 eV without RPBE)", "signs": "agree"}, "mean_of_all_copies_eV": {"rev-vdW-DF2": 3.17, "r²SCAN+rVV10": 3.43, "optB88-vdW": 3.23, "RPBE": 3.89}, "in_rev-vdW-DF2": {"copies_by_their_bonds": {"C to 2 Ru; C to 2 Ru and 1 Si": 4}, "bonds_to_the_slab_Å": {"C–Ru": "2.21 to 2.26", "C–Si": "1.81"}, "to_the_nearest_other_copy_Å": "3.53 to 4.05", "mean_bader_charge_e": -1.15, "work_function_eV": 4.26, "largest_move_of_a_slab_atom_Å": 0.32, "the_last_copy's_wavenumbers_cm-1": "205 274 316 434 495 678 878 1510 3142", "structure_Å": "C 2.55 5.38 1.18; C 1.56 6.07 1.71; H 1.18 6.35 2.69; C 2.54 1.84 1.24; C 3.53 1.09 1.70; H 3.96 0.79 2.65; C 5.88 6.56 1.24; C 6.92 5.88 1.70; H 7.35 5.57 2.64; C 7.69 1.74 1.40; C 8.76 0.99 1.66; H 9.27 0.63 2.54"}}, {"copies": 5, "per_nm²": 5.1, "each_further_copy_eV": {"rev-vdW-DF2": 3.97, "r²SCAN+rVV10": 4.16, "optB88-vdW": 4.07, "RPBE": 4.89, "range": "0.92 eV, 22% of their mean size (0.19 eV without RPBE)", "signs": "agree"}, "mean_of_all_copies_eV": {"rev-vdW-DF2": 3.33, "r²SCAN+rVV10": 3.58, "optB88-vdW": 3.4, "RPBE": 4.09}, "in_rev-vdW-DF2": {"copies_by_their_bonds": {"C to 2 Ru; C to 2 Ru and 1 Si": 3, "C to 2 Ru and 1 Si (×2)": 2}, "bonds_to_the_slab_Å": {"C–Ru": "2.19 to 2.27", "C–Si": "1.79 to 2.40"}, "to_the_nearest_other_copy_Å": "3.14 to 3.40", "mean_bader_charge_e": -1.22, "work_function_eV": 4.07, "largest_move_of_a_slab_atom_Å": 0.38, "the_last_copy_is_bonded": "C to 2 Ru; C to 2 Ru and 1 Si", "the_last_copy's_wavenumbers_cm-1": "284 327 335 433 520 686 863 1539 3155", "structure_Å": "C 9.47 0.70 1.25; C 8.48 1.48 1.68; H 8.07 1.84 2.62; C 3.99 7.95 1.03; C 2.92 8.70 1.39; H 2.55 8.97 2.38; C 2.53 1.80 1.20; C 3.53 1.09 1.69; H 3.91 0.82 2.67; C 7.57 5.42 1.44; C 6.50 6.17 1.68; H 5.98 6.54 2.55; C 2.49 5.20 1.25; C 1.43 5.87 1.68; H 0.96 6.14 2.62"}}, {"copies": 6, "per_nm²": 6.2, "each_further_copy_eV": {"rev-vdW-DF2": 4.45, "r²SCAN+rVV10": 4.66, "optB88-vdW": 4.6, "RPBE": 5.35, "range": "0.90 eV, 19% of their mean size (0.21 eV without RPBE)", "signs": "agree"}, "mean_of_all_copies_eV": {"rev-vdW-DF2": 3.52, "r²SCAN+rVV10": 3.76, "optB88-vdW": 3.6, "RPBE": 4.3}, "in_rev-vdW-DF2": {"copies_by_their_bonds": {"C to 2 Ru; C to 2 Ru and 1 Si": 4, "C to 2 Ru and 1 Si (×2)": 2}, "bonds_to_the_slab_Å": {"C–Ru": "2.19 to 2.24", "C–Si": "1.79 to 2.02"}, "to_the_nearest_other_copy_Å": "3.10 to 3.18", "mean_bader_charge_e": -1.3, "work_function_eV": 3.99, "largest_move_of_a_slab_atom_Å": 0.37, "the_last_copy_is_bonded": "C to 2 Ru and 1 Si (×2)", "the_last_copy's_wavenumbers_cm-1": "327 372 409 464 549 771 971 1428 3032", "structure_Å": "C 7.47 5.17 1.34; C 6.42 5.95 1.65; H 5.90 6.27 2.55; C 2.62 1.97 1.28; C 3.69 1.29 1.66; H 4.17 1.01 2.60; C 2.46 5.21 1.28; C 1.38 5.89 1.67; H 0.91 6.17 2.60; C 7.76 2.01 1.34; C 8.80 1.23 1.65; H 9.32 0.91 2.55; C 3.97 7.91 1.06; C 2.92 8.72 1.34; H 2.57 9.04 2.33; C -2.28 8.84 1.06; C -1.23 8.03 1.34; H -0.88 7.71 2.33"}}, {"copies": 7, "per_nm²": 7.2, "each_further_copy_eV": {"rev-vdW-DF2": 4.45, "r²SCAN+rVV10": 5.0, "optB88-vdW": 4.2, "RPBE": 5.14, "range": "0.94 eV, 20% of their mean size (0.80 eV without RPBE)", "signs": "agree"}, "mean_of_all_copies_eV": {"rev-vdW-DF2": 3.65, "r²SCAN+rVV10": 3.93, "optB88-vdW": 3.69, "RPBE": 4.42}, "in_rev-vdW-DF2": {"copies_by_their_bonds": {"C to 2 Ru; C to 2 Ru and 1 Si": 3, "C to 1 Ru; C to 1 Ru and 1 Si": 2, "C to 2 Ru and 1 Si (×2)": 2}, "bonds_to_the_slab_Å": {"C–Ru": "2.11 to 2.32", "C–Si": "1.79 to 2.25"}, "to_the_nearest_other_copy_Å": "2.88 to 3.14", "mean_bader_charge_e": -1.14, "work_function_eV": 3.77, "largest_move_of_a_slab_atom_Å": 0.41, "the_last_copy_is_bonded": "C to 2 Ru and 1 Si (×2)", "the_last_copy's_wavenumbers_cm-1": "228 284 347 451 494 671 875 1500 3120", "structure_Å": "C 9.68 1.05 1.83; C 9.21 2.20 2.12; H 8.83 2.88 2.87; C 2.23 4.88 1.83; C 1.00 4.94 2.12; H 0.23 5.08 2.87; C 3.89 0.84 0.86; C 2.81 1.60 1.20; H 2.42 1.88 2.19; C 7.68 5.34 1.25; C 6.66 6.06 1.75; H 6.23 6.37 2.70; C 6.02 2.99 1.24; C 4.99 3.67 1.72; H 4.53 3.92 2.67; C -0.81 7.68 1.24; C -1.80 8.43 1.72; H -2.19 8.78 2.67; C 4.07 7.89 1.34; C 3.00 8.65 1.59; H 2.52 8.99 2.51"}}, {"copies": 8, "per_nm²": 8.2, "each_further_copy_eV": {"rev-vdW-DF2": 5.17, "r²SCAN+rVV10": 5.81, "optB88-vdW": 4.77, "RPBE": 5.5, "range": "1.04 eV, 20% of their mean size (1.04 eV without RPBE)", "signs": "agree"}, "mean_of_all_copies_eV": {"rev-vdW-DF2": 3.84, "r²SCAN+rVV10": 4.17, "optB88-vdW": 3.82, "RPBE": 4.55}, "in_rev-vdW-DF2": {"copies_by_their_bonds": {"C to 2 Ru; C to 2 Ru and 1 Si": 3, "C to 1 Si": 1, "C to 1 Ru": 1, "C to 1 Ru; C to 1 Ru and 1 Si": 1, "C to 2 Ru and 1 Si (×2)": 1, "C to 1 Ru and 1 Si": 1}, "bonds_to_the_slab_Å": {"C–Ru": "2.02 to 2.32", "C–Si": "1.78 to 2.06"}, "to_the_nearest_other_copy_Å": "2.72 to 3.08", "mean_bader_charge_e": -0.94, "work_function_eV": 4.01, "largest_move_of_a_slab_atom_Å": 0.79, "the_last_copy_is_bonded": "C to 2 Ru; C to 2 Ru and 1 Si", "the_last_copy's_wavenumbers_cm-1": "348 366 381 471 566 727 884 1563 3145", "structure_Å": "C -2.48 8.90 1.23; C -1.40 8.26 1.63; H -0.98 7.91 2.57; C -1.60 4.95 2.61; C -1.37 5.07 3.80; H -1.20 5.15 4.86; C 5.56 5.08 1.88; C 5.25 5.29 3.05; H 5.05 5.47 4.09; C 1.30 10.74 1.81; C 0.83 11.87 2.16; H 0.60 12.66 2.85; C 2.31 5.60 0.83; C 1.22 6.30 1.28; H 0.91 6.48 2.32; C 7.62 1.92 1.33; C 8.70 1.22 1.63; H 9.25 0.90 2.51; C 0.98 3.36 1.61; C 1.25 2.86 2.71; H 1.44 2.38 3.65; C 4.41 7.80 1.24; C 3.41 8.52 1.73; H 3.01 8.86 2.68"}}, {"copies": 9, "per_nm²": 9.3, "mean_of_all_copies_eV": {"rev-vdW-DF2": 3.9, "r²SCAN+rVV10": 4.25, "optB88-vdW": 3.84, "RPBE": 4.61}, "in_rev-vdW-DF2": {"copies_by_their_bonds": {"C to 1 Si": 2, "C to 1 Ru": 2, "C to 1 Ru; C to 2 Ru and 1 Si": 1, "C to 1 Ru and 1 Si; C to 2 Ru and 1 Si": 1, "C to 2 Ru and 1 Si (×2)": 1, "C to 2 Ru; C to 2 Ru and 1 Si": 1, "C to 1 Ru; C to 1 Ru and 1 Si": 1}, "bonds_to_the_slab_Å": {"C–Ru": "2.03 to 2.29", "C–Si": "1.77 to 2.22"}, "to_the_nearest_other_copy_Å": "2.49 to 2.99", "mean_bader_charge_e": -0.91, "work_function_eV": 3.94, "largest_move_of_a_slab_atom_Å": 1.23, "the_last_copy_is_bonded": "C to 1 Ru; C to 1 Ru and 1 Si", "the_last_copy's_wavenumbers_cm-1": "224 280 323 380 518 647 798 1785 3226", "structure_Å": "C -2.45 8.78 1.06; C -2.59 7.68 1.79; H -2.81 7.31 2.79; C 7.99 4.64 2.55; C 7.71 4.70 3.73; H 7.47 4.72 4.78; C 0.23 7.43 2.68; C 0.23 7.55 3.90; H 0.23 7.64 4.97; C 4.35 7.78 0.95; C 3.61 7.00 1.85; H 3.04 7.38 2.70; C 5.93 2.91 1.24; C 4.84 3.56 1.67; H 4.46 3.64 2.70; C -0.49 2.00 1.82; C -0.26 1.67 2.98; H -0.11 1.39 4.00; C 6.89 0.37 1.85; C 6.50 0.48 3.01; H 6.21 0.65 4.03; C 2.40 1.72 1.12; C 3.40 1.00 1.66; H 3.82 0.72 2.62; C 2.09 4.59 1.64; C 0.94 4.60 2.15; H 0.24 4.47 2.97"}}, {"copies": 11, "per_nm²": 11.3, "mean_of_all_copies_eV": {"rev-vdW-DF2": 4.25, "r²SCAN+rVV10": 4.62, "optB88-vdW": 4.19, "RPBE": 4.99}, "in_rev-vdW-DF2": {"copies_by_their_bonds": {"C to 1 Si": 3, "C to 1 Ru; C to 2 Ru and 1 Si": 2, "C to 2 Ru; C to 2 Ru and 1 Si": 2, "C to 1 Ru": 2, "C to 1 Ru and 1 Si; C to 2 Ru and 2 Si": 1, "C to 1 Ru and 1 Si": 1}, "bonds_to_the_slab_Å": {"C–Ru": "2.01 to 2.30", "C–Si": "1.76 to 2.36"}, "to_the_nearest_other_copy_Å": "2.42 to 2.96", "mean_bader_charge_e": -0.83, "work_function_eV": 3.61, "largest_move_of_a_slab_atom_Å": 1.35, "the_last_copy_is_bonded": "C to 1 Ru and 1 Si", "the_last_copy's_wavenumbers_cm-1": "148 198 327 347 378 551 576 1962 3364", "structure_Å": "C -2.43 8.88 1.19; C -2.45 7.69 1.82; H -2.27 7.22 2.77; C -0.90 4.19 1.05; C 0.11 3.57 1.61; H 0.53 3.33 2.57; C 5.31 7.62 2.46; C 5.29 7.97 3.63; H 5.30 8.21 4.68; C 3.59 5.24 3.04; C 3.34 5.04 4.22; H 3.17 4.88 5.26; C 0.09 6.48 2.44; C 0.06 6.06 3.58; H 0.04 5.70 4.59; C 7.67 1.84 1.02; C 8.60 1.07 1.58; H 9.00 0.77 2.55; C 2.64 3.89 0.83; C 2.62 2.69 1.52; H 3.00 2.46 2.51; C -0.20 9.33 1.98; C -0.07 9.39 3.20; H 0.14 9.41 4.25; C 2.72 8.96 1.10; C 2.55 7.89 1.88; H 2.47 7.58 2.91; C 6.47 4.77 1.87; C 6.90 4.74 3.02; H 7.22 4.69 4.04; C 5.08 2.06 1.75; C 5.50 1.92 2.89; H 5.92 1.82 3.87"}}], "denser_layers": "With 12 copies DFT's relaxations left no such layer: two copies came within bonding distance (3 starts). So the last row is where the search ended, and a real layer may saturate before or after it.", "unevenness": "In rev-vdW-DF2 these counts lie above patches of a thinner and a denser layer: 8 (0.39 eV a cell). Either the copies gather into islands, or the denser layer rebuilds the face, or the cell or the search missed a lower arrangement.", "lower_structures": ["In rev-vdW-DF2, with 9 in the cell, a start in which two copies came within bonding distance ended 1.34 eV a cell lower, so that layer is at best metastable."], "whether_the_methods_agree_on_further_copies": {"margin_eV": 0.05, "on_each_member's_sign": {"agree": 7, "disagree": 0}, "on_each_pair's_order": {"agree": 19, "disagree": 1, "too_close_to_tell": 1}}, "doubts": ["Some of these results are doubtful; see the notes after them."], "notes_on_the_results": {"doubts": ["With 9, 11 in the cell, atoms of the slab move by up to 1.4 Å, which the listed structures don't show. So those energies include a lifting of atoms or a rebuilding of the face, which wasn't searched for itself. They can lie several eV a cell above the lowest, so no further copy's energy is listed between such a row and the next."]}, "run_times": ["a search for a fragment's layers with the learned potential PET-MAD (103 atoms): 3,359 s on 16 vCPUs (AMD EPYC).", "anneals by molecular dynamics, and relaxations with a learned potential, and not DFT, 10 runs (67 to 100 atoms): 83 to 140 s each on one shared H100.", "relaxations with a learned potential, and not DFT, 10 runs (67 to 100 atoms): 1 to 4 s each on one shared H100.", "rev-vdW-DF2 relaxation of a slab in our DFT code, 37 runs (64 to 100 atoms): 22 to 387 s each on 16 vCPUs (AMD EPYC).", "rev-vdW-DF2 single point on a slab in our DFT code, with a search for lower electronic states, 11 runs (64 to 97 atoms): 13 to 374 s each on 16 vCPUs (AMD EPYC).", "r²SCAN+rVV10 single point on a slab in our DFT code, with a search for lower electronic states, 10 runs (64 to 97 atoms): 79 to 176 s each on 16 vCPUs (AMD EPYC, Intel Xeon).", "optB88-vdW single point on a slab in our DFT code, with a search for lower electronic states, 10 runs (64 to 97 atoms): 22 to 62 s each on 16 vCPUs (AMD EPYC).", "RPBE single point on a slab in our DFT code, with a search for lower electronic states, 10 runs (64 to 97 atoms): 19 to 50 s each on 16 vCPUs (AMD EPYC).", "rev-vdW-DF2 force constants of an adsorbate by finite differences in our DFT code, 9 runs (67 to 97 atoms): 228 to 439 s each on 16 vCPUs (AMD EPYC)."]}